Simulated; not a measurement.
{"formula": "Ag3Mg2(PO4)3", "space_group": "C2/c", "property": "relaxed structure and formation energy", "method": {"name": "r²SCAN", "program": "dft", "known_error": "On oxides and halides in our tests, it missed measured formation enthalpies by 0.07 eV per atom and volumes by 1% on average. Its competing phases and elements may have used any of our builds. Put on one zero, their energies agreed within 0.13 meV per atom in nine of ten, but about one magnetic run in fifty ended in another state."}, "notes": ["A learned potential took the relaxation's first steps, and DFT finished it. No distortion of lower symmetry was looked for, except any that an order of spins or orbitals brings, so the crystal may be unstable against one.", "The hull is built from a list of measured and predicted phases of these elements, in the same method. Most of those were relaxed by a learned potential and then loosely by DFT, which in a few left the potential's cell as it was.", "In our tests the cohesive energies of 22 transition metals missed by 0.4 eV per atom on average, and a compound carries its elements' errors in proportion.", "A label such as Ag1 counts that element's sites, in the structure's order.", "The formation energy is relative to fcc Ag, hcp Mg, black P (measured enthalpies usually start from red P or else from white P, which lies higher) and O₂ molecules.", "Our list of phases has no other structure of this formula, so none was compared.", "r²SCAN can choose the wrong magnetic order, or give one to a crystal that really has none."], "caution": "Some of these results are doubtful; see the notes after them.", "values": {"formation_energy_eV_per_atom": -2.017, "energy_above_hull_meV_per_atom": 3, "cohesive_energy_eV_per_atom": 4.83, "band_gap_eV": 0.06, "gap_is_direct": true, "least_direct_gap_eV": 0.06, "density_g_per_cm3": 4.8, "volume_Å3_per_atom": 11.36, "magnetic_order": "ferrimagnetic", "kind_of_order_is_decided_in_this_method": true, "net_moment_μB_per_formula_unit": 0.0, "dimensions_of_bonding": 3, "is_polar": false, "nearest_neighbours_Å": {"P–O": 1.53, "Mg–O": 2.02, "Ag–O": 2.15}, "neighbours": {"Ag1": "6 O (2 at 2.15, 2 at 2.25 and 2 at 2.70 Å) [2 more O at 3.05 Å]", "Ag2": "6 O (2 at 2.21, 2 at 2.26 and 2 at 2.66 Å) and 1 Ag at 3.11 Å", "Ag3": "8 O at 2.41 to 3.03 Å and 1 Ag at 3.11 Å [2 more O at 3.32 Å]", "Mg": "6 O at 2.02 to 2.16 Å [MgO₆ octahedron, angles 82 to 106°]", "P1 and P2": "4 O at 1.53 to 1.56 Å", "O1": "1 P at 1.55 Å, 1 Mg at 2.08 Å and 2 Ag at 2.21 and 2.82 Å", "O2 and O5": "1 P at 1.54 Å, 1 Mg at 2.02 to 2.04 Å and 1 Ag at 2.25 to 2.26 Å", "O3": "1 P at 1.56 Å and 3 Ag (1 at 2.15, 1 at 2.66 and 1 at 2.70 Å)", "O4": "1 P at 1.54 Å, 1 Mg at 2.06 Å and 2 Ag at 2.41 and 2.69 Å", "O6": "1 P at 1.53 Å and 2 Mg at 2.05 and 2.16 Å"}, "shortest_distances_of_other_pairs_Å": {"Mg–Mg": 3.12, "Ag–P": 3.13, "Ag–Mg": 3.32}, "lowest_mixture_of_other_formulas": [{"formula": "Mg2P2O7", "space_group": "P2_1/c", "share_of_atoms": 0.55, "formation_energy_eV_per_atom": -2.772, "structure_is_from": "the Materials Project"}, {"formula": "Ag3PO4", "space_group": "C2/c", "share_of_atoms": 0.4, "formation_energy_eV_per_atom": -1.234, "structure_is_by_analogy": true}, {"formula": "O2", "space_group": "C2/m", "share_of_atoms": 0.05, "formation_energy_eV_per_atom": -0.028, "structure_is_from": "the Materials Project"}], "energy_above_that_mixture_meV_per_atom": 3}, "structure": {"cell": {"a": 12.396, "b": 12.598, "c": 6.468, "beta": 115.87}, "sites": [["Ag", "4a", 0, 0, 0], ["Ag", "4e", 0, 0.2661, 0.25], ["Ag", "4e", 0, 0.5132, 0.25], ["Mg", "8f", 0.2257, 0.3408, 0.1382], ["P", "4e", 0, 0.7874, 0.25], ["P", "8f", 0.2401, 0.395, 0.6426], ["O", "8f", 0.0502, 0.2858, 0.964], ["O", "8f", 0.0932, 0.1388, 0.7264], ["O", "8f", 0.1243, 0.0888, 0.2911], ["O", "8f", 0.1752, 0.4976, 0.1134], ["O", "8f", 0.1855, 0.3374, 0.4093], ["O", "8f", 0.2256, 0.3255, 0.8232]], "relaxed_in": "r²SCAN", "before_relaxation": {"source": "a guess, made by putting other elements into another crystal's structure, and relaxing or resizing it with learned potentials", "space_group": "C2/c", "cell": {"a": 12.388, "b": 12.605, "c": 6.528, "beta": 116.37}, "sites": [["Ag", "4a", 0, 0, 0], ["Ag", "4e", 0, 0.2541, 0.25], ["Ag", "4e", 0, 0.5146, 0.25], ["Mg", "8f", 0.2246, 0.3401, 0.1388], ["P", "4e", 0, 0.7879, 0.25], ["P", "8f", 0.2385, 0.3951, 0.6419], ["O", "8f", 0.0524, 0.2833, 0.9629], ["O", "8f", 0.0928, 0.1365, 0.7257], ["O", "8f", 0.1247, 0.0886, 0.2899], ["O", "8f", 0.1738, 0.4972, 0.1125], ["O", "8f", 0.1845, 0.3382, 0.4096], ["O", "8f", 0.2246, 0.326, 0.8217]]}}, "notes_on_the_results": {"notes": ["Through its 6 O, Ag1 shares edges with 4 Ag, and corners with 2 Mg and 6 P. Through its 6 O, Ag2 shares edges with 3 Ag and 2 Mg, and corners with 2 Ag (Ag–O–Ag 115°) and 6 P. Through its 8 O, Ag3 shares edges with 3 Ag, 4 Mg and 3 P, and corners with 2 Ag and 2 P. Through its 6 O, Mg shares edges with 3 Ag and 1 Mg, and corners with 1 Ag and 6 P. Through its 4 O, P1 shares an edge with 1 Ag, and corners with 4 Ag and 4 Mg. Through its 4 O, P2 shares an edge with 1 Ag, and corners with 5 Ag and 4 Mg.", "The Ag₃PO₄ in the mixture lies 12 meV per atom below a measured form, which is in space group P-43n (COD 1007043).", "The relaxed crystal is itself among the listed phases, one built by analogy with a form of Ag₃In₂P₃O₁₂.", "Its opposed Ag moments are equal, as in an antiferromagnet, and it counts as ferrimagnetic only because no symmetry relates their sites.", "The band gap is direct, at the zone-boundary point k = (0.5, 0.5, 0). Both edges of the gap belong to the spin of the positive moments. The valence bands are as high at a point near k = (0.52, 0, 0.06), to within 0.01 eV. Here k is in the reciprocal axes of the conventional cell.", "Without a U, the gap in r²SCAN of a compound with moments on an open d shell can be several times too narrow."]}, "run_times": {"relaxation_and_ground_state": ["The learned potential PET-MAD, first guess at the structure, which DFT may not use (40 atoms): 18 s on 4 vCPUs (AMD EPYC).", "r²SCAN single point, 21 runs: from 13 s (40 atoms, 24 k-points, spin-polarised) to 3.5 min (80 atoms, 112 k-points, spin-polarised) on 16 vCPUs (AMD EPYC), summing to 18 min.", "r²SCAN relaxation, 3 runs (spin-polarised): from 54 s (40 atoms, 90 k-points, 6 steps) to 1.9 min (80 atoms, 48 k-points, 6 steps) on 16 vCPUs (AMD EPYC), summing to 4.0 min.", "r²SCAN single point with band energies, 4 runs (40 atoms, 224 k-points, spin-polarised): from 67 s (bands at 34 k-points) to 2.7 min (bands at 172 k-points) on 16 vCPUs (AMD EPYC), summing to 6.6 min.", "Together these used 7.7 vCPU-hours."]}}